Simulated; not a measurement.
{"formula": "ZnFeIrO6", "space_group": "P-31c", "property": "refractive index and optical absorption", "method": {"name": "r²SCAN+U by independent particles, moved to HSE06's gap, without excitons, local fields, phonons or spin–orbit coupling", "program": "dft", "known_error": "We have no test on magnets, and in our tests on 54 other crystals with direct gaps over 1.2 eV, it missed the refractive index measured below the gap by 3% on average."}, "notes": ["Spin–orbit coupling, which is left out, may change the gap and this spectrum.", "The onsets share the error of HSE06's gap. In our tests on 44 magnetic insulators of 3d metals, HSE06 missed the measured gap, mostly an edge of absorption, by 0.7 eV on average, and was usually too wide.", "The remaining notes are on the crystal's structure and ground state.", "The ground state's band edges weren't searched for again with spin–orbit coupling, so its gap with that may be too wide. The ground state's two gaps alone don't show whether spin–orbit coupling has inverted the bands.", "The magnetic orders were compared without spin–orbit coupling, which is strong on Ir, and can change which is lowest.", "r²SCAN+U can choose the wrong magnetic order, or give one to a crystal that really has none."], "caution": "Some of these results are doubtful; see the notes after them.", "values": {"refractive_index_at_long_wavelengths": 3.57, "electronic_permittivity": 12.7, "refractive_index_at_589_nm": 4.34, "refractive_index_at_589_nm_by_polarisation": {"across c": 4.7, "along c": 3.54}, "birefringence_at_long_wavelengths": 0.756, "birefringence_at_589_nm": 1.559, "abbe_number": null, "onset_of_direct_absorption_at_1_per_μm_eV": 1.43, "onset_above_band_gap_eV": 0.21, "onset_of_direct_absorption_at_10_per_μm_eV": 1.51, "direct_absorption_at_589_nm_per_μm": 47, "efficiency_of_an_ideal_solar_cell_0.5_μm_thick_by_direct_absorption_percent": 26.5}, "structure": {"cell": {"a": 5.008, "c": 8.799}, "sites": [["Zn", "2b", 0, 0, 0], ["Fe", "2c", "1/3", "2/3", 0.25], ["Ir", "2d", "2/3", "1/3", 0.25], ["O", "12i", 0.0035, 0.3527, 0.6318]], "relaxed_in": "r²SCAN+U (U = 2.5 eV on Fe)", "starting_structure": "a calculated one from the Alexandria database"}, "ground_state": {"method": "r²SCAN+U", "program": "dft", "energy_above_hull_meV_per_atom": 120, "magnetic_order": "antiferromagnetic", "kind_of_order_is_decided_in_this_method": false}, "notes_on_the_results": {"notes": ["Every transition is moved up by 1.00 eV, which makes the least direct gap 1.43 eV, as in HSE06. The band gap in HSE06 is 1.22 eV, and without phonons nothing is absorbed between the two.", "The transition across r²SCAN+U's least direct gap is weak: its Kane energy 2|p|²/m is 0.01 eV, as a mean over polarisations (0.01 across c and 0.00 along c). No transition at that point up to 3.0 eV higher has a mean Kane energy of 1 eV. But absorption is strong just above that gap, so the transition across the least direct gap doesn't describe the edge.", "The polarisations' onsets lie close together: their spread, from where one reaches 1 per μm to where all do, is 0.01 eV.", "Up to 8 eV, the mean ε₂, smoothed, has peaks of 19 at 1.7 eV and 18 at 2.2 eV.", "Light of 589 nm lies above the direct gap, so the index there is the real part of a complex one, which we haven't tested and which can change fast with the wavelength. The mean index doesn't rise from 656 nm to 486, where it is 3.80 and 2.85, so it has no Abbe number.", "Sunlight (AM1.5G) offers 39.0 mA/cm² above the band gap of 1.22 eV, of which a film 500 nm thick on a mirror, with no reflection at its front, absorbs 31.4 by direct transitions. With only the radiative loss of a perfect absorber with that gap, a film's efficiency would be 26.5%. That is as uncertain as the absorption near the edge.", "The shift exceeds the gap that it corrects, so the strength of the absorption near the edge is uncertain. Where that absorption is strong, the index is uncertain too, even at long wavelengths. In a magnet one shift for all transitions is crude, and those within an ion's own shell, which colour many such crystals, are missing. Its magnetic order, with its orbitals, has less symmetry than the given structure, and so adds to any difference between polarisations. Domains, or warmth, would average that part out. If p, d or f levels of Ir form a band edge, spin–orbit coupling mixes them, which can brighten a weak or forbidden transition, though not one that parity forbids.", "The order of its spins splits polarisations that the given structure makes alike, so the spread of the onsets is unsure, and the birefringence may owe something to that order.", "HSE06 can hold up moments and open a false gap in a compound of a 4d or 5d metal that is really a metal, as many ruthenates and molybdates are.", "The remaining notes are on the crystal's structure and ground state.", "The magnetic order is undecided, since the states that were compared may fill their orbitals differently.", "In its magnetic order, a distortion strains the crystal by up to 1.7% and shifts atoms by up to 0.08 Å, which is averaged out in the structure that is given.", "The crystal has moments on Ir, which has no U, and in our tests on such compounds so narrow a gap in r²SCAN+U was typically a seventh of HSE06's."]}, "run_times": {"this_property": ["HSE06 single point with band energies (36 atoms, 24 k-points, bands at 10 k-points, spin-polarised): 2.0 min on 16 vCPUs (AMD EPYC).", "r²SCAN+U single point with independent-particle optics, 2 runs (36 atoms, 192 k-points, spin-polarised): 80 s (1 k-point for the optics, 81 empty bands) and 1.9 h (131 empty bands) on 16 vCPUs (AMD EPYC).", "Together these used 32 vCPU-hours."]}}